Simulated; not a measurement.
{"formula": "RbAg2SbS4", "space_group": "P3_221", "property": "the gap in a hybrid that is tuned to an exact condition in this crystal", "method": {"name": "an optimally tuned hybrid, starting from the crystal as relaxed in r²SCAN+rVV10", "program": "Our DFT code; Quantum ESPRESSO 7.5 and the patched development version 8.0dev_s227 for the tuning; Wannier90 4.0.3", "run_in": "an optimally tuned hybrid with spin–orbit coupling", "in_general": "It is a PBE-based variant of Wing et al.'s hybrid (arXiv:2012.03278). Exact exchange has a share 1/ε∞ at long range. At short range it is tuned until removing an electron from a valence Wannier function costs its level's depth. Elements beyond Ni bring spin–orbit coupling. On 16 simple solids' measured cells, ours missed measured gaps by 0.13 eV on average, 0.4 at worst, allowing for omitted zero-point motion. Quantum ESPRESSO gives the energies, Wannier90 the function, pydefect the images' term and our DFT code the bands. Our own scripts find the share and the function's level and spread, and take spin–orbit coupling and off-mesh edges from a simpler hybrid.", "caveats": ["With r²SCAN's permittivity in place of a hybrid's, this version's gaps lay 0.1 eV under the published method's on average in 16 solids, and 0.3 eV under at most."]}, "notes": ["The crystal as relaxed in r²SCAN+rVV10 was calculated, with no atom moved, in a hybrid based on PBE whose share of exact exchange changes smoothly with the distance between electrons, from one value to another, and is half-way at 1.3 Å. That distance, set by a range parameter of 0.2 per bohr, is held fixed. Quantum ESPRESSO and Wannier90 tuned the share, and our DFT code gave the bands."], "values": {"band_gap_by_the_optimally_tuned_hybrid_in_eV": 2.19, "excess_of_the_least_direct_gap_over_the_band_gap_by_the_optimally_tuned_hybrid_in_eV": 0.12, "tuned_share_of_exact_exchange_at_short_range_in_%": 29.3, "spread_of_the_Wannier_function_that_it's_tuned_on_in_Å²": 2.09}, "structure": {"cell": {"a": 6.617, "c": 16.616}, "sites": [["Rb", "3a", 0.4462, 0, "2/3"], ["Ag", "6c", 0.0952, 0.3912, 0.5719], ["Sb", "3b", 0.2795, 0, "1/6"], ["S", "6c", 0.0189, 0.4969, 0.948], ["S", "6c", 0.0948, 0.7605, 0.5071]], "relaxed_in": "r²SCAN+rVV10", "starting_structure": "a measured one from the Crystallography Open Database"}, "notes_on_the_results": {"notes": ["At long range the share is 17.0%, the inverse of the electronic permittivity, which by perturbation theory in r²SCAN is 5.89, the mean of the principal values 5.73, 5.98 and 5.98.", "The share at short range was tuned on a Wannier function of the topmost isolated valence bands (21 per formula unit). Of the functions nearest to S, which make up 70% of the levels near the valence top, it had the highest mean level in a first trial. Its centre is at S, and its spread is 2.09 Å².", "In exact theory, taking an electron out of the highest filled level costs just that level's depth. A solid's bands are too spread out to show whether a hybrid obeys this, so it is asked of the function. In a cell of 72 atoms, with 0.26 eV added for the hole's periodic images, taking the electron out cost 0.05 eV more than the depth at a share of 27%, and 0.04 eV less than the depth at a share of 31%. A straight line through those gives the tuned share, 29.3%. An error of a tenth in the images' term would move that by 1.3 points.", "Band gap in the tuned hybrid, with spin–orbit coupling: 2.19 eV, indirect, from A to Γ. At their nearest, the two edges' k-points lie 0.19 Å⁻¹ apart. The least direct gap is 2.32 eV, at a point near k = (0, 0, 0.09). Without the coupling the band gap is 2.20 eV. The change that the coupling makes was found on a coarser k-mesh. Here k is in the reciprocal axes of the conventional cell."]}, "run_times": {"this_calculation": ["Our DFT code, r²SCAN DFPT permittivity and Born charges with their ground state (24 atoms, 50 k-points, further k-points of its own for the field's response): 78 s on 16 vCPUs (AMD EPYC).", "pydefect, image-charge correction: 2 s on 4 vCPUs (AMD EPYC).", "Our DFT code, PBE-based global hybrid single point with band energies (24 atoms, 36 k-points, bands at 4 k-points): 2.6 min on 32 vCPUs (AMD EPYC).", "Our DFT code, PBE-based global hybrid single point with band energies (24 atoms, 9 k-points, bands at 5 k-points): 1.9 min on 16 vCPUs (AMD EPYC).", "Our DFT code, range-separated hybrid single point (24 atoms, 36 k-points): 81 s on 32 vCPUs (AMD EPYC).", "Our DFT code, range-separated hybrid single point (24 atoms, 9 k-points): 45 s on 16 vCPUs (AMD EPYC).", "Our DFT code, r²SCAN+SOC single point with band energies (24 atoms, 9 k-points, with a search for the band edges over many further k-points): 22 s on 16 vCPUs (Intel Xeon).", "Our DFT code, PBE-based global hybrid+SOC single point with band energies (24 atoms, 9 k-points, bands at 2 k-points): 8.2 min on 32 vCPUs (Intel Xeon)."]}}